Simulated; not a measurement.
{"film": "amorphous In–Ga–Zn oxide (In:Ga:Zn = 1:1:2)", "defect": "one added H", "method": "Plane-wave PAW DFT in VASP 6.6.1, with the potentials In_d, Ga_d_GW, Zn, O and H, at 450 eV, in a periodic amorphous cell of about 72 metal atoms, made self-consistent at the one k-point (¼, ¼, ¼). Each run begins with a rough one in PBEsol, which in a charged cell gives a BRMIX warning, as it starts from neutral atoms. Every run is a single point at a structure that r²SCAN relaxed in our DFT code, in a cell that a learned potential had quenched. A defect's structure is a minimum from a search about one site. It needn't be the lowest there, nor its charge the stable one. The cell has one defect for about 100 O, and a uniform background cancels any charge. Its O are matched to the perfect film's by the least movement, which also names any vacant site, and a distance from the defect is from the nearest of that site and its H. r²SCAN and LAK are meta-GGAs, and HSE06 is a screened hybrid. A shift is a core electron's binding energy, as XPS sees it, less its element's mean in the perfect cell. An initial-state shift has no hole, and is that of the depth of r²SCAN's 1s level, for the metals too. A shift with the hole comes from the cost in total energy of taking an electron from one atom's O 1s, In 3d, Ga 2p or Zn 2p shell and out of the cell, while the valence electrons relax, without spin, and the atoms and the other core electrons are held. That cost less the 1s level's depth is set against its mean over eight O, or two atoms of that metal, drawn at random from the perfect cell, and the difference is added to the initial-state shift. A defect's cell is aligned with the perfect one on the levels of the half of the atoms that lie furthest from the defect. The atoms described are any hydroxyl's O, the nearest metal to any H on metal and, where electrons are trapped, the nearby metal or pair of metals whose spheres gain most s electrons in r²SCAN. Beside an H, those must also match the metals that hold the electrons in our DFT code. If that leaves no O or no metal, the most changed one is added, which is that within 4 Å whose 1s level the defect moves most, up or down. In, Ga and Zn count as bonded to O within 2.65, 2.35 and 2.5 Å, and to H within 2.45, 2.2 and 2.25, and H to O within 1.3.", "film's_making": "The film is modelled by 8 cubic, periodic and stoichiometric cells of 162 atoms, with no surface and no hydrogen of their own. A learned potential cooled each from a melt, at 30 K/ps from 1,900 to 700 K, at no pressure. Most compositions were cooled more slowly, but those like this one then tend to crystallise. r²SCAN relaxed the cells to zero pressure, though a cube keeps a shear stress of about 1 GPa, and aged them: it put a vacancy (neutral, and +2) or a proton at each O, or a hydride beside each metal atom, relaxed, undid that and relaxed again, and kept any form that was over 0.04 eV lower with no O–O or metal–metal bond. A wider search can still find lower ones. A sputtered or ALD film isn't made so, and its structure may differ.", "known_errors": "An initial-state shift can have the wrong sign beside a defect: in our first 450 or so defects, r²SCAN's hole added 0.4 to 1.0 eV at a hydroxyl, and took 0.3 to 1.0 eV from a metal with trapped electrons, 0.2 ± 0.1 from a hydride's metal and 0.1 ± 0.2 from an O beside a vacancy. Beside a charged defect that was alone, with no free carriers, the shifts would be roughly 0.2 eV higher for each positive charge and lower for each negative one, which can be 100% of them, and that isn't added. The few drawn atoms leave the zero of the shifts with a hole unsure by about 0.04 eV, or 8% of a shift of 0.5 eV. In five defects' cells, a cutoff of 600 eV or four k-points moved r²SCAN's shifts by at most 0.01 eV, or 2% of their mean size. Between gases, such shifts were within about 5% of those of PySCF with all electrons, though each metal had only two or three gases. No larger cell was tried, and no second code has repeated a film.", "lab_check": "Against hydroxyls' measured O 1s shifts in eight crystalline hydroxides and oxyhydroxides, r²SCAN's were 14% (0.16 eV) off on average, mostly too small, which passes our bar of 25%. LAK's and HSE06's were 12% off. In amorphous InGaZnO₄, ZnGa₂O₄ and ZnAl₂O₄, seven separations of O 1s from a metal's line, less the same in that metal's own oxide, were 92% (0.23 eV) off in r²SCAN, which misses that bar, though the sources themselves scatter by 0.1 to 0.3 eV. The shifts of metal–metal bonds in GaSe and InSe had the right sign and were 33% too small, but are too few for a test. No shift at a vacancy or a hydride was checked.", "series": "XPS shifts: added H atoms in amorphous In–Ga–Zn oxide (In:Ga:Zn = 1:1:2)", "cell": {"name": "cell 5, site 159", "atoms_with_no_defect": "In18 Ga18 Zn36 O90", "side_Å": 12.83, "film's_density_g/cm³": 5.67}, "charge": "−1", "hydrogen_is": "a hydroxyl", "atoms_within_4_Å_of_the_defect_or_described_below,_by_their_numbers_in_this_cell,_xyz_in_Å": "H 162: 0.00 0.00 0.00; O 147: -0.36 0.63 -0.66; O 159: 0.19 -1.35 0.96; Zn 45: 1.20 0.88 -1.89; Zn 39: -1.45 -0.70 -1.88; Zn 68: -1.49 1.99 0.35; Ga 21: -1.33 -0.81 2.00; O 136: -2.43 0.30 1.00; O 134: 2.58 -0.44 -1.28; Zn 63: 0.11 -2.90 -0.35; Ga 27: 1.71 -1.59 1.95; O 87: -0.09 -0.11 -3.14; In 3: 1.77 2.65 0.55; O 98: -1.53 -2.63 -1.35; O 110: 3.03 -0.29 1.83; O 158: -0.96 0.29 3.46; Ga 26: 3.76 -0.11 0.13; O 97: -3.32 -0.29 -1.83; O 90: 1.93 2.68 -1.94; Ga 34: -3.82 -0.29 -0.07; O 76: 1.52 -3.08 -1.79; O 80: -1.94 3.22 -1.04; O 84: -1.25 3.24 1.91; O 119: -1.97 -2.43 2.44", "about_this_form": ["In r²SCAN this form's highest filled level lies over the conduction edge or within 0.3 eV of it, so in a larger cell the band may take its electrons.", "Its H is bonded as at charge +1, and metals nearby trap the two further electrons. Except in Ga-rich films with no In, such forms nearly always lie over their site's form at +1 in HSE06, even with the Fermi level at the conduction edge."], "atoms": [{"line": "O 1s of atom 147", "is": "a hydroxyl's O", "neighbours_(and_how_many_O_each_metal_has)": "Zn at 2.00 Å (4 O), Zn at 2.03 Å (4 O), Zn at 2.11 Å (4 O); H at 0.986 Å", "from_the_defect_Å": 0.99, "in_the_perfect_film": "Zn at 1.92 Å (4 O), Zn at 1.95 Å (4 O), In at 2.02 Å (5 O)", "moved_from_there_Å": 1.33, "initial-state_shift_in_r²SCAN_eV": 0.34, "of_which_the_change_from_the_perfect_film_eV": 0.99, "shift_with_the_hole_eV": {"r²SCAN": 0.67, "LAK": 0.72, "HSE06": 0.57}}, {"line": "In 3d of atom 3", "is": "a metal with a share of the trapped electrons", "neighbours": "O at 2.14, 2.24, 2.25 and 2.50 Å; nearest metal Zn at 2.92 Å", "from_the_defect_Å": 3.23, "in_the_perfect_film": "O at 2.02, 2.08, 2.14, 2.22 and 2.26 Å; nearest metal Zn at 2.90 Å", "moved_from_there_Å": 0.24, "s_electrons_gained_in_r²SCAN": 0.21, "initial-state_shift_in_r²SCAN_eV": 0.0, "of_which_the_change_from_the_perfect_film_eV": 0.08, "shift_with_the_hole_eV": {"r²SCAN": -1.18, "LAK": -1.18, "HSE06": -1.4}}], "other_atoms_within_4_Å": {"columns": "the atom (and its neighbours), its distance from the defect in Å, its initial-state shift in r²SCAN, and the change in that from the perfect film, in eV", "rows": ["O 159 (Ga2Zn) 1.67 0.61 0.47", "Zn 45 (4 O) 2.40 0.22 0.20", "Zn 39 (4 O, was 3 O) 2.48 0.07 -0.49", "Zn 68 (4 O) 2.51 0.06 0.61", "Ga 21 (4 O) 2.54 -0.05 0.22", "O 136 (Ga2Zn) 2.64 0.04 0.00", "O 134 (Ga2Zn) 2.91 0.36 0.04", "Zn 63 (4 O) 2.92 0.26 0.22", "Ga 27 (4 O) 3.04 0.23 0.19", "O 87 (GaZn3) 3.14 0.26 -0.43", "O 98 (Zn4) 3.33 -0.02 -0.03", "O 110 (InGa2) 3.55 0.54 0.08", "O 158 (GaZn3) 3.60 0.34 0.05", "Ga 26 (4 O) 3.76 0.35 0.06", "O 97 (InGaZn) 3.81 -0.16 0.01", "O 90 (InZn3) 3.83 0.02 -0.09", "Ga 34 (4 O) 3.84 -0.37 0.03", "O 76 (Ga2Zn) 3.88 0.54 0.01", "O 80 (GaZn2) 3.90 -0.40 0.11", "O 84 (Zn4) 3.96 -0.03 0.20", "O 119 (GaZn2) 3.97 -0.54 0.18"]}, "initial-state_shifts_in_r²SCAN_of_the_cell's_89_O_other_than_a_hydroxyl's": {"mean_change_from_the_perfect_film_of_the_13_within_4_Å_eV": 0.05, "greatest_eV": {"here": 0.75, "at_the_same_sites_in_the_perfect_film": 0.72}, "number_over_+0.8_eV": {"here": 0, "at_the_same_sites_in_the_perfect_film": 0}}, "rough_addition_to_the_shifts_beside_the_defect_if_it_were_alone,_with_no_background_or_free_carriers,_as_a_point_charge_in_the_film's_calculated_static_permittivity_eV": -0.23, "mean_seconds_for_one_hole_on_16_vCPUs,_with_the_last_two_starting_from_r²SCAN's_orbitals": {"the start in PBEsol": 250, "r²SCAN": 423, "LAK": 693, "HSE06": 3068}, "run_times": ["r²SCAN ground state, with core levels and field gradients, in VASP, 2 runs (162 to 163 atoms): 559 to 637 s each on 16 vCPUs (AMD EPYC).", "single points with a core hole in r²SCAN, then LAK, then HSE06, in VASP, 2 runs (163 atoms): 4,044 to 4,826 s each on 16 vCPUs (AMD EPYC).", "LAK ground state, with core levels and field gradients, in VASP (163 atoms): 903 s on 16 vCPUs (AMD EPYC).", "HSE06 ground state, with core levels and field gradients, in VASP (163 atoms): 4,031 s on 16 vCPUs (AMD EPYC)."]}